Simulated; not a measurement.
{"formula": "SbI3", "space_group": "R-3", "property": "the gap in a hybrid whose exact exchange follows the crystal's screening at every distance", "method": {"name": "a range-separated dielectric-dependent hybrid, starting from the crystal as relaxed in r²SCAN+rVV10", "program": "dft", "run_in": "DD-RSH-CAM with spin–orbit coupling", "in_general": "DD-RSH-CAM (Chen et al., 2018, Phys. Rev. Materials 2, 073803) has full exact exchange at short range, and at long range a share 1/ε∞, by r²SCAN. Elements beyond Ni bring spin–orbit coupling, except beside some lanthanides. Zero-point motion is omitted. On 37 semiconductors without O or Cu, at measured cells, its mean error was 0.16 eV, and plain HSE06's 0.22. Many oxides' gaps are 0.5 to 1 eV too wide. The DFT code gives the permittivity, the screening and the levels. Our own scripts fit the range, and find the band edges, taking levels between the k-mesh's points from a like hybrid of shorter range."}, "structure": {"cell": {"a": 7.423, "c": 20.701}, "sites": [["Sb", "6c", 0, 0, 0.1683], ["I", "18f", 0.0057, 0.3366, 0.919]], "relaxed_in": "r²SCAN+rVV10", "starting_structure": "a measured one from the Crystallography Open Database"}, "values": {"band_gap_by_DD-RSH-CAM_in_eV": 2.51, "excess_of_the_least_direct_gap_over_the_band_gap_by_DD-RSH-CAM_in_eV": 0.1, "electronic_permittivity_by_r²SCAN": 6.78, "inverse_range_of_the_screening_in_Å⁻¹": 1.12}, "notes_on_the_results": {"notes": ["The DFT code calculated the crystal as relaxed in r²SCAN+rVV10, with no atom moved, and made its orbitals self-consistent in the dielectric-dependent hybrid DD-RSH-CAM. Here its share of exact exchange falls from 100% at short range to 14.7% at long range, and the rest is PBE's. The share is half way down when two electrons are 0.43 Å apart.", "The share at long range is the inverse of the electronic permittivity, which by perturbation theory in r²SCAN is 6.78, the mean of the principal values 5.57, 7.39 and 7.39.", "The inverse range, μ = 1.12 Å⁻¹, is fitted to the screening, as calculated at 1374 wavevectors in the random-phase approximation on r²SCAN's bands.", "Band gap in DD-RSH-CAM, with spin–orbit coupling: 2.51 eV, indirect, from the zone-boundary point k = (0, 0, 1.5) to a point near k = (0, 0, 0.47). The least direct gap is 2.61 eV, at a point near k = (0, 0, 1). Without the coupling the band gap is 2.93 eV, and direct. Here k is in the reciprocal axes of the conventional cell."]}, "run_times": {"this_calculation": ["r²SCAN DFPT permittivity and Born charges with their ground state (8 atoms, 4×4×4 k-mesh, 6×6×6 k-mesh for the field's response in a reduced basis): 4.5 min on 16 vCPUs (AMD EPYC).", "RPA@r²SCAN dielectric matrix at one q-point with its ground state (8 atoms, 4 k-points, 1,374 empty bands, 150 eV screening cutoff): 42 s on 16 vCPUs (Intel Xeon).", "DD-RSH-CAM single point (8 atoms, 3×3×3 k-mesh): 31 s on 16 vCPUs (AMD EPYC).", "DD-RSH-CAM's screened stand-in single point with band energies (8 atoms, 3×3×3 k-mesh, bands at 8 k-points): 62 s on 16 vCPUs (AMD EPYC).", "r²SCAN+SOC single point with band energies (8 atoms, 25 k-points, with a search for the band edges over many further k-points): 5.7 min on 16 vCPUs (Intel Xeon).", "DD-RSH-CAM+SOC single point (8 atoms, 3×3×3 k-mesh): 3.5 min on 16 vCPUs (AMD EPYC).", "DD-RSH-CAM's screened stand-in+SOC single point with band energies (8 atoms, 3×3×3 k-mesh, bands at 4 k-points): 2.0 min on 32 vCPUs (AMD EPYC).", "Together these used 5.3 vCPU-hours."]}}